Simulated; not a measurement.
{"formula": "LiCoO2", "space_group": "R-3m", "property": "the elastic constants, and the bulk, shear and Young's moduli", "method": {"name": "small strains, starting from the crystal as relaxed in BLYP", "program": "our DFT code", "run_in": "BLYP", "as_run": ["Our DFT code strained the relaxed crystal, in BLYP."], "by_quantity": ["bulk modulus: BLYP, Hill's mean"], "in_general": "The cell is strained slightly along each independent direction, its atoms are relaxed, and the elastic constants are read from the stresses, in the ground state's own method and magnetic order. The moduli are Hill's means for a dense polycrystal at 0 K. They say how a perfect crystal gives at first, and nothing of when it yields or breaks. Our DFT code, VASP or ABINIT gives the forces and stresses, and our own scripts fit the constants to them. Outside our DFT code they also relax the atoms, and they correct VASP's stress for its cutoff."}, "notes": ["Our DFT code strained the relaxed crystal, in BLYP."], "structure": {"cell": {"a": 2.88, "c": 14.181}, "sites": [["Li", "3a", 0, 0, 0], ["Co", "3b", 0, 0, 0.5], ["O", "6c", 0, 0, 0.2391]], "relaxed_in": "BLYP", "starting_structure": "a measured one from the Crystallography Open Database"}, "values": {"bulk_modulus_in_GPa": 138, "shear_modulus_in_GPa": 75, "Young's_modulus_in_GPa": 190}, "notes_on_the_results": {"notes": ["Elastic constants in GPa (atoms relaxed under strains of about 1%, x along a and y in the plane of a and b): C₁₁ = 332, C₁₂ = 92.6, C₁₃ = 55.0, C₃₃ = 211, C₄₄ = 41.6, C₁₄ = −13.1.", "A polycrystal, by Hill's mean: bulk modulus 138 GPa, shear modulus 75.0 GPa, Young's modulus 190 GPa, Poisson's ratio 0.27."]}, "run_times": {"this_calculation": ["Our DFT code, BLYP relaxation in a fixed cell for the elastic constants, 4 runs (4 atoms, 500 k-points): from 5 s to 16 s (both of those: 4 steps) on 4 vCPUs (Intel Xeon), summing to 36 s."]}}